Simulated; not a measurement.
{"formula": "C4H6N4O2", "space_group": "Cmcm", "property": "Bader charges", "method": {"name": "r²SCAN+rVV10, with Bader's analysis of the density", "program": "our DFT code", "known_error": "In our tests on over 100 crystals, our DFT code's and VASP's mean charges of an element differed by 0.01 e in the median, and by about 0.3 e at most, in perchlorates, where our DFT code's match a calculation with all the electrons."}, "notes": ["Sites are numbered by element in the order of the structure's list, and are given only where an element's atoms differ by 0.05 e or more.", "A Bader charge is not an oxidation state: in a salt it's usually smaller, and in an alloy it also counts how the atoms share the space.", "Our own script averages the atoms' charges, and gives any maximum of the density on a bond between two like atoms of a non-metal or metalloid to those atoms.", "The remaining notes are on the crystal's structure and ground state.", "In a crystal of molecules, the gap in r²SCAN+rVV10 was typically 35 to 45% narrower than by G₀W₀ in our tests."], "structure": {"cell": {"a": 7.403, "b": 6.997, "c": 10.548}, "sites": [["C", "8f", 0, 0.2019, 0.0679], ["C", "8g", 0.1057, 0.0508, 0.25], ["H", "8g", 0.1655, 0.9088, 0.25], ["H", "16h", 0.2231, 0.3377, 0.5974], ["O", "8f", 0, 0.2801, 0.5381], ["N", "16h", 0.1493, 0.1519, 0.1345]], "relaxed_in": "r²SCAN+rVV10", "starting_structure": "a measured one from the Crystallography Open Database"}, "values": {"mean_charges_e": {"C": 1.39, "H": 0.38, "O": -1.28, "N": -1.31}, "charges_of_unlike_sites_e": {"C1": 2.0, "C2": 0.77, "H1": 0.08, "H2": 0.52}, "mean_basin_volumes_Å3": {"C": 5.0, "H": 3.5, "O": 16.9, "N": 13.9}}, "ground_state": {"method": "r²SCAN+rVV10", "program": "our DFT code", "energy_above_hull_meV_per_atom": 77, "magnetic_order": "none"}, "notes_on_the_results": {"notes": ["The basins leave out 5% of the cell, where the density is under 0.001 electrons per bohr³.", "The remaining notes are on the crystal's structure and ground state.", "Its volume ends 7% smaller and its cell's b ends 7% shorter than in the measured structure from which it began. The calculation leaves out thermal and zero-point expansion."]}, "run_times": {"this_property": ["Our DFT code, r²SCAN+rVV10 single point with Bader charges (32 atoms, 144 k-points): 9 s on 16 vCPUs (AMD EPYC)."]}}